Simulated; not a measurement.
{"formula": "Cs2Hg6S7", "space_group": "P4_2nm", "property": "relaxed structure and ground state", "method": {"name": "SCAN", "program": "VASP 6.6.1", "in_general": "The crystal is relaxed with density functional theory in VASP, a plane-wave PAW code, using SCAN, a meta-GGA functional, with spin. DFT starts from a learned potential's guess (PET-MAD or PET-OMat) where that lies near the starting structure, and from the starting structure too where the guess goes far. A few collinear magnetic orders are tried wherever a moment survives, and the relaxation keeps the starting symmetry unless such an order lowers it. All this is at 0 K, for perfectly ordered crystals, without zero-point energy, spin–orbit coupling, a Hubbard U or long-range dispersion forces. VASP gives the energies, forces and stresses, and our own optimiser moves the atoms and the cell, with the stress corrected for the finite cutoff."}, "values": {"volume_Å3_per_atom": 27.73, "density_g_per_cm3": 6.76, "formation_energy_eV_per_atom": -0.507, "band_gap_eV": 0.84, "least_direct_gap_eV": 0.84, "magnetic_order": "none"}, "structure": {"cell": {"a": 14.083, "c": 4.194}, "sites": [["Cs", "4c", 0.1696, 0.1696, 0], ["Hg", "4c", 0.4025, 0.4025, 0.1161], ["Hg", "8d", 0.0735, 0.6522, 0.0123], ["S", "2a", 0, 0, 0.2954], ["S", "4c", 0.3166, 0.3166, 0.499], ["S", "8d", 0.0214, 0.3083, 0.5106]], "relaxed_in": "SCAN", "starting_structure": "a measured one from the Crystallography Open Database", "before_relaxation": {"space_group": "P4_2nm", "cell": {"a": 14.063, "c": 4.189}, "sites": [["Cs", "4c", 0.1689, 0.1689, 0], ["Hg", "4c", 0.4008, 0.4008, 0.1013], ["Hg", "8d", 0.0741, 0.6525, 0.0085], ["S", "2a", 0, 0, 0.2851], ["S", "4c", 0.3172, 0.3172, 0.5038], ["S", "8d", 0.0207, 0.308, 0.5071]]}}, "measured": ["Measured at 215 K: a = 14.063 Å and c = 4.189 Å (Bugaris and Ibers, Acta Crystallographica E, 2008; COD 2219453). The relaxed volume is 0.4% larger. In the measured cell, the relaxed fractional coordinates put every atom within 0.06 Å of its measured place."], "notes_on_the_results": {"notes": ["Relaxed Cs₂Hg₆S₇: space group P4_2nm, 30 atoms in the primitive cell, 27.73 Å³ per atom, 6.76 g/cm³", "Neighbours: Cs has 7 S (2 at 3.52, 2 at 3.57 and 3 at 3.60 Å). Hg1 has 3 S (1 at 2.35, 1 at 2.36 and 1 at 3.10 Å, the nearest two 172° apart) [HgS₃, flat, with angles of 89, 100 and 172°; 3 more S at 3.44 to 3.45 Å]. Hg2 has 4 S at 2.48 to 2.79 Å [HgS₄, with angles of 95 to 121°]. S1 has 2 Hg at 2.36 Å (111° apart) and 2 Cs at 3.60 Å. S2 has 4 Hg (1 at 2.35, 2 at 2.79 and 1 at 3.10 Å) and 2 Cs at 3.60 Å. S3 has 3 Hg (1 at 2.48, 1 at 2.54 and 1 at 2.55 Å) and 2 Cs at 3.52 and 3.57 Å. The shortest Hg–Hg distance is 3.88 Å.", "Formation energy: −0.507 eV per atom, from bcc Cs (space group Im-3m), simple cubic Hg (space group Pm-3m; SCAN puts this form 1 meV per atom lower than α-Hg) and orthorhombic S₈ (space group Fddd).", "Magnetism: no moments survive from a start with parallel spins.", "Band gap (SCAN): 0.84 eV, direct, at Γ."]}, "run_times": {"this_calculation": ["VASP, SCAN single point (30 atoms, 6 k-points, spin-polarised, light settings): 18 min on 4 vCPUs (Intel Xeon).", "VASP, SCAN single point (30 atoms, 32 k-points): 12 min on 16 vCPUs (AMD EPYC).", "The learned potential PET-OMat, finite-difference Hessian to precondition DFT's relaxation (30 atoms): 12 s on 4 vCPUs (AMD EPYC).", "VASP, SCAN relaxation (30 atoms, 12 k-points, 7 steps): 43 min on 16 vCPUs (AMD EPYC).", "VASP, SCAN single point with band energies (30 atoms, 32 k-points, bands at 48 k-points): 51 min on 16 vCPUs (AMD EPYC).", "Together these used 30 vCPU-hours."]}}